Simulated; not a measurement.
{"formula": "AgGaSiSe4", "space_group": "I-4", "property": "large polarons", "method": {"name": "r²SCAN+rVV10, by Fröhlich's model and Feynman's solution of it, from the band masses, the Born charges and the vibrations at Γ, with the response to a field in r²SCAN", "program": "dft", "known_error": "In our tests on six simple semiconductors and halides, the electrons' coupling lay within 20% of the value that follows from measurements in five (listed by Devreese, arXiv:cond-mat/0004497) and was half of it in CuCl (whose measured phonon we took from memory), and holes, edges of d or f bands and compounds of Pb, Bi or Po weren't tested."}, "notes": ["Spin–orbit coupling is left out. Where an edge is made of the levels of Se, other than s levels, it can change that carrier's mass severalfold, and the other values change with the mass.", "Masses are in electron masses, at the polar phonons' energy from each band edge, and α is the Fröhlich coupling. The model leaves out short-range forces, which can trap a carrier whatever its α.", "Here k is in the reciprocal vectors of the cell that is given.", "The remaining notes are on the crystal's structure and ground state.", "r²SCAN+rVV10 puts Cu's and Ag's filled d levels too high, so such a compound's gap is typically 0.6 to 1.1 eV too narrow, and can close."], "values": {"electron_frohlich_coupling": 0.412, "electron_polaron_binding_meV": 12, "electron_polaron_mass_m_e": 0.24, "hole_frohlich_coupling": 0.854, "hole_polaron_binding_meV": 25, "hole_polaron_mass_m_e": 1.1, "mean_longitudinal_polar_phonon_meV": 29}, "structure": {"cell": {"a": 5.749, "c": 10.253}, "sites": [["Ag", "2a", 0, 0, 0], ["Ga", "2c", 0, 0.5, 0.25], ["Si", "2b", 0, 0, 0.5], ["Se", "8g", 0.2146, 0.2336, 0.6346]], "relaxed_in": "r²SCAN+rVV10", "starting_structure": "a guess, made by putting other elements into a structure that a learned potential had relaxed, and scaling its cell"}, "ground_state": {"method": "r²SCAN+rVV10", "program": "dft", "energy_above_hull_meV_per_atom": 0, "magnetic_order": "none"}, "notes_on_the_results": {"notes": ["ε∞ is 6.95 and ε₀ is 9.51, and 1/ε∞ − 1/ε₀, as a mean over directions, is 0.0386. The longitudinal polar modes that screen most lie between 16 and 53 meV. One mean stands for them only roughly.", "Electrons, at Γ: the conductivity mass is 0.22, and α uses ⟨√m⟩² = 0.22. Summed over the polar modes, α is 0.41, and with a mean phonon of 29 meV the length √(ħ/2mω) is 24.4 Å. The polaron is bound by 12.0 meV, and its mass is 0.24.", "Holes, at a point near k = (0.05, 0.63, 0): the conductivity mass is 0.90, and α uses ⟨√m⟩² = 0.95. Summed over the polar modes, α is 0.85, and with a mean phonon of 29 meV the length √(ħ/2mω) is 11.8 Å. The polaron is bound by 25.0 meV, and its mass is 1.1."]}, "run_times": {"this_property": ["r²SCAN+rVV10 finite-difference Γ-point phonons with their ground state (7 atoms, 5×5×5 k-mesh): 44 s on 16 vCPUs (AMD EPYC).", "r²SCAN DFPT permittivity and Born charges with their ground state (7 atoms, 5×5×5 k-mesh, further k-points of its own for the field's response): 17 s on 16 vCPUs (AMD EPYC).", "r²SCAN+rVV10 single point with band energies, 2 runs (7 atoms, 4×4×4 k-mesh): 7 s (bands at 1 k-point) and 14 s (bands at 49 k-points) on 4 vCPUs (AMD EPYC).", "r²SCAN+rVV10 single point with band energies (7 atoms, 4×4×4 k-mesh, bands at 197 k-points): 10 s on 16 vCPUs (AMD EPYC).", "Together these used 20 vCPU-minutes."]}}